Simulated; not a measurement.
{"formula": "Ra3ThTe7", "space_group": "Imm2", "property": "relaxed structure and formation energy", "method": {"name": "r²SCAN+rVV10", "program": "our DFT code", "known_error": "On compounds with a large volume per atom in our tests, it missed measured formation enthalpies by 0.06 eV per atom and volumes by 1.7% on average."}, "notes": ["A learned potential took the relaxation's first steps, and DFT finished it. No distortion of lower symmetry was looked for, except any that an order of spins or orbitals brings, so the crystal may be unstable against one.", "The values with spin–orbit coupling rest on a further run, with no atom moved. All the others leave it out. In our tests on ThN and ThTe, the coupling raised the formation energy by 0.01 eV per atom in our DFT code, but by 0.06 and 0.03 in VASP.", "The hull is built from a list of measured and predicted phases of these elements, in the same method. Most of those were relaxed by a learned potential and then loosely by DFT, which in a few left the potential's cell as it was.", "In our tests the cohesive energies of Th to Cm missed by up to 1 eV per atom.", "A label such as Ra1 counts that element's sites, in the structure's order.", "The formation energy is relative to bcc Ra, fcc Th and trigonal Te.", "Our list of phases has no other structure of this formula, so none was compared.", "Nearly all the compounds of Ra from which the hull is built are copies of like elements' compounds, so a missing competing phase is likelier than usual.", "Without spin–orbit coupling, a narrow gap in r²SCAN+rVV10 of a compound of Sb, Te, Hg or Tl can be too wide as well as too narrow."], "caution": "Some of these results are doubtful; see the notes after them.", "values": {"formation_energy_eV_per_atom": -1.507, "energy_above_hull_meV_per_atom": 15, "cohesive_energy_eV_per_atom": 4.13, "band_gap_eV": 0.55, "gap_is_direct": true, "least_direct_gap_eV": 0.55, "density_g_per_cm3": 6.76, "volume_Å3_per_atom": 40.25, "magnetic_order": "none", "formation_energy_with_spin_orbit_eV_per_atom": -1.502, "band_gap_with_spin_orbit_eV": 0.48, "least_direct_gap_with_spin_orbit_eV": 0.52, "dimensions_of_bonding": 3, "is_polar": true, "nearest_neighbours_Å": {"Te–Te": 2.77, "Th–Te": 3.18, "Ra–Te": 3.55}, "neighbours": {"Ra1": "9 Te at 3.63 to 3.67 Å", "Ra2": "9 Te at 3.55 to 4.22 Å", "Th": "8 Te at 3.18 to 3.28 Å", "Te1": "2 Th at 3.22 Å (160° apart) and 3 Ra (2 at 3.58 and 1 at 3.63 Å)", "Te2": "1 Te at 2.78 Å, 1 Th at 3.25 Å and 3 Ra (1 at 3.66 and 2 at 3.68 Å)", "Te3": "1 Th at 3.18 Å and 4 Ra (1 at 3.55, 2 at 3.57 and 1 at 3.65 Å)", "Te4": "1 Te at 2.77 Å, 1 Th at 3.28 Å and 5 Ra (2 at 3.67, 1 at 3.86 and 2 at 4.22 Å)"}, "lowest_mixture_of_other_formulas": [{"formula": "RaThTe4", "space_group": "C2/m", "share_of_atoms": 0.545, "formation_energy_eV_per_atom": -1.442, "structure_is_by_analogy": true}, {"formula": "RaTe", "space_group": "Fm-3m", "share_of_atoms": 0.273, "formation_energy_eV_per_atom": -1.994, "structure_is_by_analogy": true}, {"formula": "RaTe3", "space_group": "P-42_1m", "share_of_atoms": 0.182, "formation_energy_eV_per_atom": -1.049, "structure_is_by_analogy": true}], "energy_above_that_mixture_meV_per_atom": 15}, "structure": {"cell": {"a": 6.333, "b": 13.528, "c": 10.336}, "sites": [["Ra", "2a", 0, 0, 0], ["Ra", "4d", 0, 0.2603, 0.2911], ["Th", "2b", 0, 0.5, 0.906], ["Te", "2a", 0, 0, 0.3509], ["Te", "4c", 0.2802, 0, 0.6905], ["Te", "4d", 0, 0.2668, 0.9473], ["Te", "4d", 0, 0.3977, 0.6186]], "relaxed_in": "r²SCAN+rVV10", "before_relaxation": {"source": "a guess, made by putting other elements into another crystal's structure, with its cell estimated from like compounds, by learned potentials and a fit to DFT's volumes", "space_group": "Imm2", "cell": {"a": 6.318, "b": 13.641, "c": 10.516}, "sites": [["Ra", "2a", 0, 0, 0], ["Ra", "4d", 0, 0.2593, 0.2928], ["Th", "2b", 0, 0.5, 0.9112], ["Te", "2a", 0, 0, 0.3534], ["Te", "4c", 0.2738, 0, 0.6866], ["Te", "4d", 0, 0.2706, 0.9535], ["Te", "4d", 0, 0.3969, 0.6306]]}}, "notes_on_the_results": {"notes": ["With a gap as narrow as this crystal's, r²SCAN+rVV10 can put the wrong valley lowest, as it does in Ge.", "Through its 9 Te, Ra1 shares faces with 6 Ra and 2 Th, edges with 2 Ra, and corners with 4 Ra and 4 Th. Through its 9 Te, Ra2 shares faces with 3 Ra and 3 Th, edges with 7 Ra, and corners with 3 Ra and 1 Th. Through its 8 Te, Th shares faces with 8 Ra, and corners with 6 Ra and 2 Th.", "The relaxed crystal is itself among the listed phases, one built by analogy with a form of Ba₃ThSe₇.", "Radium and thorium have no stable isotopes, so this crystal is radioactive.", "No moments survive from a start with parallel spins.", "The band gap is direct, at a point near k = (0.5, 0, 0). The conduction bands are as low at the zone-boundary point k = (0.5, 0.5, 0), to within 0.01 eV. Here k is in the reciprocal axes of the conventional cell.", "Spin–orbit coupling changes the gap by at most a third, and on average narrows the direct gaps by under a third of the least one, so the bands are taken not to be inverted by it."]}, "run_times": {"relaxation_and_ground_state": ["The learned potential PET-MAD, first guess at the structure, which DFT may not use (11 atoms): 9 s on 4 vCPUs (AMD EPYC).", "Our DFT code, r²SCAN+rVV10 single point, 3 runs (11 atoms): from 92 s (32 k-points) to 3.6 min (24 k-points, spin-polarised) on 4 vCPUs (Intel Xeon), summing to 7.5 min.", "Our DFT code, r²SCAN+rVV10 relaxation, 2 runs (11 atoms): 71 s (96 k-points, 3 steps) and 3.0 min (45 k-points, 11 steps) on 16 vCPUs (Intel Xeon).", "Our DFT code, r²SCAN+rVV10 single point with band energies (11 atoms, 45 k-points, bands at 72 k-points): 2.3 min on 16 vCPUs (Intel Xeon).", "Our DFT code, r²SCAN+rVV10 single point with band energies (11 atoms, 45 k-points, bands at 9 k-points): 1.8 min on 4 vCPUs (Intel Xeon).", "Our DFT code, r²SCAN+rVV10+SOC single point with band energies, 2 runs (11 atoms, 32 k-points): 3.7 min (bands at 10 k-points) and 19 min (with a search for the band edges over many further k-points) on 16 vCPUs (Intel Xeon).", "Together these used 8.3 vCPU-hours."]}}